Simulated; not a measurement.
{"formula": "CaAuSi2", "space_group": "P2_1/m", "property": "Bader charges", "method": {"name": "r²SCAN, with Bader's analysis of the density", "program": "our DFT code", "known_error": "In our tests on over 100 crystals, our DFT code's and VASP's mean charges of an element differed by 0.01 e in the median, and by about 0.3 e at most, in perchlorates, where our DFT code's match a calculation with all the electrons."}, "notes": ["Sites are numbered by element in the order of the structure's list, and are given only where an element's atoms differ by 0.05 e or more.", "A Bader charge is not an oxidation state: in a salt it's usually smaller, and in an alloy it also counts how the atoms share the space.", "Our own script averages the atoms' charges, and gives any maximum of the density on a bond between two like atoms of a non-metal or metalloid to those atoms.", "Electrons between the atoms, as in an electride, count as an atom's unless the density has a maximum there.", "The values leave out spin–orbit coupling."], "values": {"mean_charges_e": {"Ca": 1.41, "Au": -1.09, "Si": -0.16}, "charges_of_unlike_sites_e": {"Si1": -0.46, "Si2": 0.13}, "mean_basin_volumes_Å3": {"Ca": 13.6, "Au": 25.5, "Si": 19.6}}, "structure": {"cell": {"a": 4.35, "b": 3.879, "c": 9.406, "beta": 99.13}, "sites": [["Ca", "2e", 0.063, 0.25, 0.1947], ["Au", "2e", 0.4153, 0.25, 0.6696], ["Si", "2e", 0.4647, 0.25, 0.9306], ["Si", "2e", 0.8308, 0.25, 0.5131]], "relaxed_in": "r²SCAN", "starting_structure": "a calculated one from the Alexandria database"}, "ground_state": {"method": "r²SCAN", "program": "our DFT code", "energy_above_hull_meV_per_atom": 62, "magnetic_order": "none"}, "run_times": {"this_property": ["Our DFT code, r²SCAN single point with Bader charges (8 atoms, 576 k-points): 7 s on 16 vCPUs (AMD EPYC)."]}}